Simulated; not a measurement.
{"formula": "AgZnGa3", "space_group": "Cmcm", "property": "optical response and colour of a metal", "method": {"name": "r²SCAN", "program": "dft", "known_error": "In our tests on 21 metals, its reflectance near 633 nm missed the measured one by 4 percentage points in the median, but by 19 to 28 in copper, TiN and AuAl₂, and in an earlier test by 38 in VN."}, "notes": ["The spectrum is that of independent particles, without local fields or spin–orbit coupling. The free electrons' damping isn't calculated, but taken as 0.1 eV. The transitions between bands are smeared by 0.1 eV, and their lifetimes, which would smooth peaks and dips, are left out.", "A reflectance is a flat surface's at normal incidence, and the colour is that of its mirror reflection in daylight. They and ε are means over polarisations. The film is free-standing and has that mean ε, and the sunlight is AM1.5G. The sphere is far smaller than the wavelength, and a value for a range is a mean over photon energy.", "r²SCAN puts the filled d bands of Ag too high, so any transitions from them begin too low, in a true metal by some tenths of an eV.", "The lowest plasmon is taken as the first energy at which ε₁ rises through zero with an ε₂ under 2, or under 5 if that zero is sharp. The strongest peak of energy loss can lie far higher. Over 8 eV ε₁ often grazes zero, so the plasmon can be many eV wide, and another zero could have counted. Its energy hasn't been tested against measurement."], "structure": {"cell": {"a": 2.906, "b": 14.843, "c": 8.196}, "sites": [["Ag", "4a", 0, 0, 0], ["Zn", "4c", 0, 0.2506, 0.25], ["Ga", "4c", 0, 0.4255, 0.25], ["Ga", "8f", 0, 0.338, 0.5385]], "relaxed_in": "r²SCAN", "starting_structure": "a calculated one from the Alexandria database"}, "values": {"unscreened_plasma_energy_of_free_electrons_eV": 6.07, "least_unscreened_plasma_energy_over_polarisations_eV": 5.09, "polarisation_of_plasmon_and_onset": "along c", "lowest_plasmon_eV": 12.87, "interband_onset_eV": null, "reflectance_percent": {"450 nm": 79, "550 nm": 78, "633 nm": 78, "650 nm": 77}, "permittivity_at_633_nm": {"ε1": -29, "ε2": 41}, "interband_ε2": {"0.5 eV": 104, "0.75 eV": 96, "1 eV": 69, "1.25 eV": 53, "1.5 eV": 49, "2 eV": 37, "3 eV": 12, "5 eV": 3.1}, "plasmonic_quality_−ε1/ε2_at_633_nm": 0.71, "colour_CIELAB": {"L*": 91, "a*": 0, "b*": -1, "C*": 1}, "sunlight_absorbed_by_an_opaque_piece_percent": 23, "daylight_through_a_10_nm_film_percent": 10, "width_of_hyperbolic_range_eV": 0.0, "absorption_of_a_small_sphere_in_water_um2_per_um3": {"400 to 700 nm": 6.4, "700 to 1350 nm": 2.3}, "mean_interband_ε2_from_800_to_2500_nm": 73}, "ground_state": {"method": "r²SCAN", "program": "dft", "energy_above_hull_meV_per_atom": 96, "magnetic_order": "none"}, "notes_on_the_results": {"notes": ["The free electrons' plasma energy is 6.07 eV (6.2 along a, 5.1 along b and 6.8 along c). The plasmon is given for light polarised along c, where the crystal conducts best. With the transitions between bands, the lowest plasmon lies at 12.87 eV, where that polarisation's ε₁ rises through zero and ε₂, with the free electrons' part, is 0.62.", "For light polarised along c, the ε₂ of the transitions between bands is already over 1 at 0.3 eV, the lowest energy that is looked at, so no onset is given. A clear window, in which it stays under 1 just above the plasmon, is looked for only where the plasmon lies under 5 eV.", "At 633 nm, depending on the polarisation, it reflects 81% along a, 73% along b and 81% along c, a contrast of 8 points.", "The absorption of a small sphere of it in water has no strong, clear peak between 0.5 and 5 eV, but rises to 114 μm² per μm³ by 5 eV. The sphere's plasmon needs ε₁ near −3.5 and a small ε₂.", "From 1.13 eV to 1.75 eV, ε₁ is negative for one polarisation and positive for another. But to count as hyperbolic it has to be larger in size than ε₂ in both, and no such range is 0.05 eV wide. Within that stretch it comes nearest at 1.28 eV, where ε is −52 + 63i along a, 9.2 + 46i along b and −24 + 54i along c."]}, "run_times": {"this_property": ["r²SCAN single point with independent-particle optics (10 atoms, 360 k-points, 180-point k-mesh for the optics, 125 bands, k·p interpolation between the k-points): 2.2 min on 4 vCPUs (AMD EPYC)."]}}